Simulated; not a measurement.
{"formula": "Ca7Sb3O2", "space_group": "I4/mmm", "property": "orbital make-up of the electronic states", "method": {"name": "r²SCAN, with Löwdin's projections of the states", "program": "our DFT code", "known_error": "In our tests on 61 crystals, our DFT code and VASP agreed within 0.05 eV on a centre and 1 point on a share nine times in ten, but another choice of orbitals often changes a share by 10 to 60% of itself, and typically moves a centre by 0.1 eV, or by 0.3 for an early metal's d and 0.7 for a metal's p."}, "notes": ["Our DFT code projects the states on free atoms' orbitals, made orthogonal by Löwdin's method, and our own script averages over energy, so counts and shares are approximate.", "A shell's centre is the mean energy of the middle 80% of its filled states, over all its element's atoms, and its marks are the means around their 10% and 90% points. Its count includes its share of the bonds, so a formally empty shell has one too.", "What a shell has below the lowest energy that is counted, as in the 2s bands of N, O and F, is left out, so its count can be short.", "Energies are from the Fermi level, and states are counted down to −12 eV, or −17 for Sb 5s. A shell may have gaps between its marks, so its centre is a mean and needn't be a level. Weight in a distant band can pull a mark far out, and the centre too.", "Densities of states are of both spins, and are converged to about 5%, except beside narrow peaks and in dips. Those at the Fermi level are averaged over about 0.1 eV, so beside a steep edge they take in its tail.", "The rest of the states lies in shells that aren't named, such as most elements' outer s, or in no orbital, as between the atoms. Most metals' empty p shells aren't projected on, so their neighbours' counts and shares take in part of that weight.", "The empty d shell of Ca is projected on for the shares, and not for the counts.", "The d shell of Ca is wide enough to take in part of the neighbours' states, so its weight at the Fermi level can be too high.", "These states are calculated without spin–orbit coupling, which would split Sb 5p."], "structure": {"cell": {"a": 4.708, "c": 26.18}, "sites": [["Ca", "2a", 0, 0, 0], ["Ca", "4e", 0, 0, 0.1993], ["Ca", "8g", 0, 0.5, 0.0939], ["Sb", "2b", 0, 0, 0.5], ["Sb", "4e", 0, 0, 0.3205], ["O", "4e", 0, 0, 0.0898]], "relaxed_in": "r²SCAN", "starting_structure": "a calculated one from the Alexandria database"}, "values": {"filled_shells": {"Sb 5s": {"electrons_per_atom": 1.8, "centre_eV": -10.36, "lower_mark_eV": -10.7, "upper_mark_eV": -9.6}, "Sb 5p": {"electrons_per_atom": 4.9, "centre_eV": -3.48, "lower_mark_eV": -4.5, "upper_mark_eV": -2.7}, "O 2p": {"electrons_per_atom": 5.4, "centre_eV": -5.89, "lower_mark_eV": -6.4, "upper_mark_eV": -5.1}}, "states_at_the_fermi_level_per_eV_per_atom": 0.3, "mean_states_per_eV_per_atom_in_ranges_from_the_fermi_level": {"−1.5 to 0 eV": 0.056, "−0.3 to 0 eV": 0.19, "0 to 0.3 eV": 0.55, "0 to 1.5 eV": 0.94}, "shares_at_the_fermi_level_percent": {"Ca 3d": 82, "Sb 5p": 4, "O 2p": 1, "the rest": 13}, "states_at_the_fermi_level_per_eV_per_atom_of_its_element": {"Ca 3d": 0.43, "Sb 5s": 0.003, "Sb 5p": 0.045, "O 2p": 0.016}}, "ground_state": {"method": "r²SCAN", "program": "our DFT code", "energy_above_hull_meV_per_atom": 54, "magnetic_order": "none"}, "notes_on_the_results": {"notes": ["Within 1.5 eV of the Fermi level the density of states, per eV and atom and averaged over about 0.1 eV, is highest (1.43) at +0.75 eV. Unaveraged, it is under 0.002, as in a gap or a very light band, from about −2.14 to −0.89 eV."]}, "run_times": {"this_property": ["Our DFT code, r²SCAN single point with density of states, 2 runs (12 atoms, 8×8×8 k-mesh, 14×14×14 k-mesh for the density of states): 38 to 42 s each on 16 vCPUs (AMD EPYC).", "Of these, the runs added for the analysis of the shells (methods run: r²SCAN) used 11 vCPU-minutes.", "Of these, the runs added for the analysis of the Fermi level (methods run: r²SCAN) used 10 vCPU-minutes.", "A calculation may also rest on runs that weren't added for it."]}}